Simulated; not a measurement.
{"formula": "MgAu2Al", "space_group": "P4/mmm", "property": "relaxed structure and formation energy", "method": {"name": "r²SCAN", "program": "our DFT code", "known_error": "On alloys and other crystals with few anions or none in our tests, it missed measured formation enthalpies by 0.05 eV per atom and volumes by 1.5% on average. Its competing phases and elements may have used any of our builds. Put on one zero, their energies agreed within 0.13 meV per atom in nine of ten, but about one magnetic run in fifty ended in another state."}, "notes": ["The values with spin–orbit coupling rest on a further run, with no atom moved. All the others leave it out. In our tests on six compounds, our DFT code and VASP differed by 0.01 eV per atom on average in the coupling's effect on the formation energy.", "The hull is built from a list of measured and predicted phases of these elements, in the same method. Most of those were relaxed by a learned potential and then loosely by DFT, which in a few left the potential's cell as it was.", "In our tests the cohesive energies of 22 transition metals missed by 0.4 eV per atom on average, and a compound carries its elements' errors in proportion.", "The states at the Fermi level are averaged over about 0.1 eV.", "The formation energy is relative to hcp Mg, fcc Au and fcc Al."], "caution": "Some of these results are doubtful; see the notes after them.", "values": {"formation_energy_eV_per_atom": -0.47, "energy_above_hull_meV_per_atom": 62, "cohesive_energy_eV_per_atom": 3.51, "band_gap_eV": 0.0, "states_at_fermi_level_per_eV_per_atom": 0.24, "unenhanced_sommerfeld_coefficient_mJ_per_K2_per_mol_of_atoms": 0.57, "density_g_per_cm3": 11.0, "volume_Å3_per_atom": 16.8, "magnetic_order": "none", "formation_energy_with_spin_orbit_eV_per_atom": -0.488, "band_gap_with_spin_orbit_eV": 0.0, "states_at_fermi_level_with_spin_orbit_per_eV_per_atom": 0.24, "dimensions_of_bonding": 3, "is_polar": false, "nearest_neighbours_Å": {"Au–Al": 2.72, "Mg–Au": 2.88}, "neighbours": {"Mg": "8 Au at 2.88 Å and 4 Mg at 3.18 Å", "Au": "4 Al at 2.72 Å, 4 Mg at 2.88 Å and 5 Au (1 at 3.05 and 4 at 3.18 Å)", "Al": "8 Au at 2.72 Å and 4 Al at 3.18 Å"}, "shortest_distances_of_other_pairs_Å": {"Mg–Al": 3.31}, "lowest_mixture_of_other_formulas": [{"formula": "MgAu", "space_group": "Pm-3m", "share_of_atoms": 0.357, "formation_energy_eV_per_atom": -0.61, "structure_is_from": "the Materials Project"}, {"formula": "AuAl2", "space_group": "Fm-3m", "share_of_atoms": 0.321, "formation_energy_eV_per_atom": -0.483, "structure_is_from": "the Materials Project"}, {"formula": "Mg2Au6Al", "space_group": "P4_2/mnm", "share_of_atoms": 0.321, "formation_energy_eV_per_atom": -0.443, "structure_is_from": "Alexandria"}], "energy_above_that_mixture_meV_per_atom": 45}, "structure": {"cell": {"a": 3.185, "c": 6.625}, "sites": [["Mg", "1a", 0, 0, 0], ["Au", "2h", 0.5, 0.5, 0.27], ["Al", "1b", 0, 0, 0.5]], "relaxed_in": "r²SCAN", "before_relaxation": {"source": "a calculated one from the Alexandria database", "space_group": "Pmmm", "cell": {"a": 3.195, "b": 3.371, "c": 6.437}, "sites": [["Mg", "1a", 0, 0, 0], ["Au", "2t", 0.5, 0.5, 0.2653], ["Al", "1c", 0, 0, 0.5]]}}, "notes_on_the_results": {"notes": ["DFT reaches this structure both by itself and after a learned potential has taken the relaxation's first steps. No distortion of lower symmetry was looked for, except any that an order of spins or orbitals brings, so the crystal may be unstable against one.", "The crystal's relaxation began in space group Pmmm with 4 atoms in the primitive cell, and ended within 0.03 Å of the higher symmetry of space group P4/mmm.", "The crystal lies 62 meV per atom above another structure of this formula, one built by analogy with a form of MgAu₂Ga, in space group P6_3/mmc. That structure has a formation energy of −0.532 eV per atom and 17.9 Å³ per atom, and is listed with 8 atoms in its primitive cell. On its own mesh of k-points, that structure's gap is zero in r²SCAN.", "No lower state came from starting with parallel spins."]}, "run_times": {"relaxation_and_ground_state": ["The learned potential PET-MAD, first guess at the structure, which DFT may not use (4 atoms): 11 s on 4 vCPUs (AMD EPYC).", "Our DFT code, r²SCAN single point, 5 runs (4 atoms): from 7 s (486 k-points, light settings) to 10 s (486 k-points, spin-polarised, light settings) on 4 vCPUs (Intel Xeon), summing to 43 s.", "Our DFT code, r²SCAN relaxation, 2 runs (4 atoms): 10 s (216 k-points, 7 steps) and 17 s (576 k-points, 8 steps) on 4 vCPUs (Intel Xeon).", "Our DFT code, r²SCAN relaxation (4 atoms, 3,150 k-points, 7 steps): 19 s on 16 vCPUs (Intel Xeon).", "Our DFT code, r²SCAN single point with band energies (4 atoms, 648 k-points, bands at 288 k-points): 9 s on 4 vCPUs (Intel Xeon).", "Our DFT code, r²SCAN single point with density of states (4 atoms, 1,944 k-points): 16 s on 4 vCPUs (Intel Xeon).", "Our DFT code, r²SCAN+SOC single point with density of states (4 atoms, 1,944 k-points): 15 s on 16 vCPUs (Intel Xeon).", "Together these used 16 vCPU-minutes."]}}